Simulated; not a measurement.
{"conductor": "CoSi2 (fluorite)", "fault": "Co-rich antiphase boundary on (1 1 1), with the vector 1/2[1 0 0]", "series": ["Planar faults in CoSi2 (fluorite)", "The transition-metal-rich antiphase boundary on (1 1 1), with the vector 1/2[1 0 0], in fluorite conductors"], "method_of_the_energies": "Plane-wave PAW DFT in our DFT code, at 0 K, without vibrations or spin–orbit coupling. The periodic cell has 40 atoms, and two faults about 20 Å apart, which an inversion makes alike. r²SCAN relaxed its atoms (to 0.015 eV/Å, on a coarser mesh, and without the program's test for saddles) and its third vector. The energies are single points on a mesh of 952 k-points in the whole zone, in 2 layers along the normal, with a Gaussian smearing of 0.15 eV extrapolated to none, and with the search for lower electronic states on. Those in PBEsol and RPBE are on r²SCAN's structures, scaled evenly to each method's own bulk volume. The plane waves fade out smoothly around 510 eV in r²SCAN, 450 eV in PBEsol and 450 eV in RPBE. The fault's energy is the excess over the perfect crystal, on the same k-points in the plane, so that much of their error cancels. This fault is off the crystal's composition, so its energy depends on the chemical potential of Si. It's given at that of elemental Si, the highest possible, at which the compound needn't be stable. It falls by 1.31 J/m² for each eV by which that potential is lower.", "method_of_the_resistance": "Landauer transmission at zero bias between two semi-infinite perfect crystals, from plane-wave PAW DFT in our DFT code, in r²SCAN, PBEsol and LAK (the meta-GGA of Lebeda, Aschebrock and Kümmel), all on one structure. The junction's potential comes from a slab of 51 atoms, with about 15 Å or more of each crystal, k-points that span 38 Å or more, a Gaussian smearing of 0.1 eV and no search for lower electronic states. The program then solved that slab again with Fermi–Dirac occupations at 300 K, on k-points that it chose for an error of 2% in the resistance (484 inequivalent ones in r²SCAN, where the table of runs counts the first run's). Each crystal's potential comes from a bulk run of its own. The plane waves fade out smoothly around 510 eV in r²SCAN, 390 eV in PBEsol and 570 eV in LAK. The conductance per area, G, is averaged over the electrons' energies at 300 K, with the atoms at rest, and is summed over 778 inequivalent k-points in r²SCAN, which the program refined. With G₁ and G₂ the perfect crystals' ballistic conductances, the specific resistance is 1/G − (1/G₁ + 1/G₂)/2, a formula that takes the arriving electrons' directions to be randomised. 1 fΩ m² is 10⁻¹⁵ Ω m². The junction is one fault of the periodic cell, cut midway to the next on each side, and not relaxed again.", "structure_found_by": "The crystal above a plane was moved by the vector, which has a part along the normal, so that atomic layers are missing or doubled there. The plane's place was chosen to leave it Co-rich. r²SCAN relaxed that from a shaken start, in its smallest repeat. So it's the sharp fault, with no search for a wider or rebuilt one.", "tests": "For four faults in Cu, Ru and NiAl, a cell about 1.5 times as long, on finer meshes, changed the energy by under 1% and the resistance by under 3%. On 15 ordered grain boundaries in 11 conductors, 25 Å of each crystal in the slab changed the resistance by at most 0.5%. As a second code, SIESTA with TBtrans repeated 21 of our smaller general boundaries and faults in PBEsol, on the same structures and by the same formula. Of those, 9 had guests, and all were drawn at random. Our DFT code's whole resistance differed from SIESTA's by a median 0.9%, and by at most 19%.", "lab_check": "We found no usable measurement of the resistance of a boundary or fault in such a compound. On elemental metals' clean boundaries this method missed its lab check, as in earlier studies, since real polycrystals resisted up to several times as much. These energies haven't been compared with measurements.", "geometry": {"r²SCAN_lattice_constants_A": [5.316, 5.316, 5.316], "further_slide_as_it_relaxed_A": 0.0, "Si_atoms_beyond_the_formula's_per_nm2": -8.2}, "energy_at_the_chemical_potential_of_elemental_Si_J_m2": {"r²SCAN": 0.436, "PBEsol": 0.506, "RPBE": 0.396}, "resistance": {"r²SCAN": {"specific_resistance_fOhm_m2": 1.48, "conductance_per_fOhm_m2": 0.3715, "perfect_crystal's_ballistic_conductance_per_fOhm_m2": 0.828, "percent_of_channels_reflected": 55.1, "program's_estimate_of_the_k_sum's_error_in_the_conductance_percent": 1.3}, "PBEsol": {"specific_resistance_fOhm_m2": 1.45, "conductance_per_fOhm_m2": 0.3774, "perfect_crystal's_ballistic_conductance_per_fOhm_m2": 0.833, "percent_of_channels_reflected": 54.7, "program's_estimate_of_the_k_sum's_error_in_the_conductance_percent": 1.2}, "LAK": {"specific_resistance_fOhm_m2": 1.51, "conductance_per_fOhm_m2": 0.3674, "perfect_crystal's_ballistic_conductance_per_fOhm_m2": 0.823, "percent_of_channels_reflected": 55.4, "program's_estimate_of_the_k_sum's_error_in_the_conductance_percent": 1.3}}, "its_range_across_methods_as_percent_of_their_mean": 3.9, "resistivity_that_one_such_fault_across_a_line_every_10_nm_would_add_uOhm_cm": {"r²SCAN": 14.8, "PBEsol": 14.5, "LAK": 15.1}, "copper_by_the_same_methods": {"of": "the mean of six asymmetric high-angle grain boundaries", "specific_resistance_fOhm_m2": {"r²SCAN": 0.185, "PBEsol": 0.184, "LAK": 0.19}, "this_one's_over_that": {"r²SCAN": 8.0, "PBEsol": 7.9, "LAK": 7.9}}, "the_fault": {"about": "In r²SCAN, against the perfect crystal with as many atoms, so that the excess volume and the changes in pairs include the change of composition. An atom is disturbed if its dozen or so nearest neighbours lie, as a root mean square, over 0.23 Å from their places on either side, where one of the wrong element counts as missing.", "repeat's_area_A2": 12.2, "excess_volume_A3_per_A2": -0.42, "disturbed_atoms_per_nm2": 24.5, "thickness_of_their_layer_A": 1.4, "change_in_pairs_within_2.48_A_per_nm2": {"Si–Si": 0.0, "Si–Co": 21.8, "Co–Co": 0.0}, "shortest_distances_A": {"Si–Si": {"here": 2.61, "in_the_bulk": 2.66}, "Si–Co": {"here": 2.21, "in_the_bulk": 2.3}, "Co–Co": {"here": 2.6, "in_the_bulk": 3.76}}, "roomiest_hole's_distance_to_its_atoms_A": {"here": 2.3, "in_the_bulk": 2.3}}, "structure": {"repeat_in_the_plane_A": [[3.7587, 0.0, 0.0], [1.8793, 3.2551, 0.0]], "lower_crystal": {"fills_the_heights_below_A": -0.384, "vectors_A": [[-1.8793, -3.2551, 0.0], [1.8794, -3.2551, 0.0], [0.0, -2.1701, 3.0689]], "atoms_A": [["Co", 0.0, 0.0, 0.0], ["Si", 0.0, 0.0, 2.302], ["Si", 0.0, 0.0, 6.905]]}, "atoms_between_A": [["Co", 0.0, 0.0, 0.0], ["Si", 1.879, 1.085, 0.766], ["Si", 0.002, 0.0, 2.304], ["Co", 1.881, 1.085, 3.068], ["Si", 3.76, 2.17, 3.843], ["Si", 1.883, 1.084, 5.359], ["Co", 3.762, 2.169, 6.155], ["Si", 0.003, -0.001, 6.923], ["Si", 3.759, 2.168, 8.368], ["Co", 0.001, -0.001, 9.298], ["Si", 1.881, 1.084, 10.017], ["Co", 3.76, 2.169, 10.737], ["Si", 0.001, -0.001, 11.667], ["Si", 3.761, 2.168, 13.111], ["Co", 0.002, -0.002, 13.88], ["Si", 1.882, 1.083, 14.676], ["Si", 0.003, -0.003, 16.191], ["Co", 1.883, 1.082, 16.967], ["Si", 3.762, 2.167, 17.731], ["Si", 1.885, 1.083, 19.269], ["Co", 3.765, 2.168, 20.035]], "upper_crystal": {"fills_the_heights_above_A": 20.419, "vectors_A": [[-1.8793, -3.2551, 0.0], [1.8794, -3.2551, 0.0], [0.0, -2.1701, 3.0689]], "atoms_A": [["Co", 3.765, 2.168, 20.035], ["Si", 3.765, 2.168, 22.337], ["Si", 3.765, 2.168, 26.94]]}}, "run_times": ["r²SCAN relaxation of the bulk, in our DFT code (3 atoms): 9 s on 16 vCPUs (AMD EPYC).", "r²SCAN relaxation of the faulted cell, in our DFT code (40 atoms): 10 s on one H200.", "r²SCAN single points of the grains' perfect crystals, in our DFT code, 2 runs (3 atoms): 11 to 17 s each on one H200.", "r²SCAN single point of the bicrystal, in our DFT code (40 atoms): 29 s on one H200.", "PBEsol relaxation of the bulk, in our DFT code (3 atoms): 7 s on 16 vCPUs (AMD EPYC).", "PBEsol single point of the bicrystal, in our DFT code (40 atoms): 21 s on one H100.", "PBEsol single points of the grains' perfect crystals, in our DFT code (3 atoms): 17 s on one H100.", "RPBE relaxation of the bulk, in our DFT code (3 atoms): 10 s on 16 vCPUs (AMD EPYC).", "RPBE single point of the bicrystal, in our DFT code (40 atoms): 25 s on one H100.", "RPBE single points of the grains' perfect crystals, in our DFT code (3 atoms): 14 s on one H100.", "r²SCAN relaxation of the bulk, in our DFT code (2 atoms): 8 s on one H200.", "r²SCAN single point of elemental Si, in our DFT code (2 atoms): 7 s on one H200.", "PBEsol relaxation of the bulk, in our DFT code (2 atoms): 7 s on one H200.", "PBEsol single point of elemental Si, in our DFT code (2 atoms): 8 s on one H200.", "RPBE relaxation of the bulk, in our DFT code (2 atoms): 6 s on one H200.", "RPBE single point of elemental Si, in our DFT code (2 atoms): 7 s on one H200.", "r²SCAN transmission in our DFT code (51 atoms): 58 s on one H100.", "PBEsol transmission in our DFT code (51 atoms): 39 s on one H200.", "LAK transmission in our DFT code (51 atoms): 67 s on one H200."]}